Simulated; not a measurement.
{"formula": "Zr3CoNiRhAl3", "space_group": "P-6", "property": "plasma frequency and Fermi velocity", "method": {"name": "r²SCAN", "program": "The DFT code and BoltzTraP2 26.3.1", "known_error": "In our tests on 28 metals, its plasma frequencies missed the measured ones by 13% in the median and were mostly too high, most of all in the magnets Fe and FeSn, at 1.7 and 2.6 times the measured."}, "notes": ["BoltzTraP2 interpolated the bands from 180 irreducible k-points. The sums over the Fermi surface are at 300 K, without spin–orbit coupling. The plasma frequency is Drude's, unscreened. All electrons are taken to have one mean free path λ, which isn't calculated. Correlations that make electrons heavier are left out.", "These are the figures of the magnetic order that is given, and can change much with that order.", "The remaining notes are on the crystal's structure and ground state.", "r²SCAN puts the magnetic metals Cr, Fe and Co too low in energy beside many of their compounds, so one that has been made can seem unstable, most of all where that element is among its competing phases.", "r²SCAN can give a metal moments that are too large, or that the real one lacks, and can choose the wrong order."], "caution": "The crystal's structure or ground state is in some doubt; see the notes after the results.", "values": {"plasma_frequency_eV": 2.95, "rms_fermi_velocity_1e5_m_per_s": 3.29, "resistivity_times_mean_free_path_1e-16_ohm_m2": 20.6, "lowest_plasma_frequency_eV": 1.76, "highest_plasma_frequency_eV": 4.46, "resistivity_times_mean_free_path_along_best_axis_1e-16_ohm_m2": 9.66, "resistivity_times_mean_free_path_along_worst_axis_1e-16_ohm_m2": 47.5, "spin_polarisation_of_current_percent": 4}, "structure": {"cell": {"a": 7.037, "c": 3.407}, "sites": [["Zr", "3j", 0.3247, 0.0712, 0], ["Co", "1b", 0, 0, 0.5], ["Ni", "1c", "1/3", "2/3", 0], ["Rh", "1f", "2/3", "1/3", 0.5], ["Al", "3k", 0.0864, 0.6669, 0.5]], "relaxed_in": "r²SCAN", "starting_structure": "a calculated one from the Open Quantum Materials Database"}, "ground_state": {"method": "r²SCAN", "program": "dft", "energy_above_hull_meV_per_atom": 2, "magnetic_order": "ferromagnetic", "kind_of_order_is_decided_in_this_method": false}, "notes_on_the_results": {"notes": ["The plasma frequency is 1.76 eV in the ab plane and 4.46 along c, with a root mean square of 2.95.", "The resistivity times λ is 47.5 × 10⁻¹⁶ Ω m² in the ab plane and 9.66 along c, with a harmonic mean of 20.6.", "The mean plasma frequency is 2.12 eV for the majority spin and 2.05 eV for the minority spin, which add in squares. In these sums the two spins have 0.29 and 0.21 states per eV and atom, with root-mean-square velocities of 3.09 and 3.55 × 10⁵ m/s. With one relaxation time, the current's spin polarisation is 4%, in favour of the majority spin.", "The remaining notes are on the crystal's structure and ground state.", "The magnetic order is undecided, since the lowest states are too close to rank with confidence."]}, "run_times": {"this_property": ["r²SCAN single point with band energies, 3 runs (9 atoms, 768 k-points, spin-polarised): from 21 s (bands at 72 k-points) to 45 s (bands at 320 k-points) on 16 vCPUs (AMD EPYC), summing to 91 s.", "BoltzTraP2, band interpolation and Boltzmann transport, 2 runs (9 atoms, 12 bands): 6 s (72 irreducible k-points) and 7 s (180 irreducible k-points) on 4 vCPUs (AMD EPYC).", "Together these used 25 vCPU-minutes."]}}